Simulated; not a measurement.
{"formula": "K2Li4BiSb", "space_group": "Pmm2", "property": "spin–orbit splittings at the band edges", "method": {"name": "r²SCAN with spin–orbit coupling", "program": "dft", "known_error": "In our tests on 11 semiconductors with no atom heavier than tellurium, r²SCAN's split-off energies were typically 5% under the measured ones (in Carrier and Wei, arXiv:cond-mat/0403409), while its gaps are usually too narrow, and its spin splittings have had only one test against measurement (Sakano et al., arXiv:1205.3005)."}, "notes": ["The bands, and so the gap, were made self-consistent with spin–orbit coupling, with no atom moved.", "The remaining notes are on the crystal's structure and ground state.", "Without spin–orbit coupling, the gap in r²SCAN+rVV10 of a compound of Pb, Bi or Po can be far wider than the real one, as it is in PbTe and Bi₂Te₃.", "With spin–orbit coupling a gap in r²SCAN+rVV10 is usually too narrow, so it needn't be nearer the real one than the gap without."], "caution": "Some of these results are doubtful; see the notes after them.", "values": {"r²SCAN_gap_without_the_coupling_eV": 1.09, "r²SCAN_gap_with_the_coupling_eV": 0.91, "valence_top_at": "Γ", "conduction_bottom_at": "Γ", "valence_spin_splitting_meV": 0, "valence_spin_splitting_coefficient_α_eV_Å": "under 0.05", "conduction_spin_splitting_meV": 0, "conduction_spin_splitting_coefficient_α_eV_Å": "under 0.05"}, "structure": {"cell": {"a": 4.803, "b": 7.114, "c": 6.492}, "sites": [["K", "1a", 0, 0, 0], ["K", "1d", 0.5, 0.5, 0.2232], ["Li", "2g", 0, 0.1961, 0.5026], ["Li", "2h", 0.5, 0.298, 0.7111], ["Bi", "1b", 0, 0.5, 0.7911], ["Sb", "1c", 0.5, 0, 0.4322]], "relaxed_in": "r²SCAN+rVV10", "starting_structure": "a calculated one from the Open Quantum Materials Database"}, "ground_state": {"method": "r²SCAN+rVV10", "program": "dft", "energy_above_hull_meV_per_atom": 1, "magnetic_order": "none"}, "notes_on_the_results": {"notes": ["Without the coupling, the valence edge at Γ has three levels within 939 meV. With it, the second pair of levels there lies 639 meV lower than the first, and the third 1.21 eV lower. The closest fit to one threefold level has a split-off energy of 605 meV. That doesn't count as a value, since levels so far apart may be unrelated, and fit by chance.", "Without the coupling, the conduction edge isn't a threefold level that lies clear of the other bands, so it gets no split-off energy.", "Spins at the valence edge: the band's two branches lie within 1 meV of each other. Near Γ they have no splitting that is linear in k, or one with a coefficient under 0.05 eV Å. The fit gives about 0.039, which is too small to be resolved here.", "Spins at the conduction edge: the band's two branches lie within 1 meV of each other. Near Γ they have no splitting that is linear in k, or one with a coefficient under 0.05 eV Å. The fit gives about 0.041, which is too small to be resolved here."]}, "run_times": {"this_property": ["r²SCAN single point, 2 runs (8 atoms): 6 s (48 k-points) and 13 s (200 k-points) on 4 vCPUs (Intel Xeon).", "r²SCAN single point with band energies, 2 runs (8 atoms, 48 k-points): 5 s (bands at 4 k-points) and 13 s (bands at 72 k-points) on 4 vCPUs (Intel Xeon).", "r²SCAN+SOC single point with band energies (8 atoms, 48 k-points, with a search for the band edges over many further k-points): 16 s on 16 vCPUs (Intel Xeon).", "Together these used 6.7 vCPU-minutes."]}}